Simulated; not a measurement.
{"formula": "CuHPO4", "space_group": "R-3", "property": "lattice thermal conductivity", "of": {"temperature_K": 300}, "method": {"name": "the phonons' Boltzmann equation with three-phonon, four-phonon and isotope scattering but none by spins, and wave-like tunnelling between branches, on forces from r²SCAN", "program": "The DFT code, and phono3py 4.13, with our own scripts for the force constants, the four-phonon rates and the isotopes' scattering", "known_error": "In our test of r²SCAN near 300 K on 44 crystals that are bonded in three dimensions, it lay typically 13% above single crystals' measured values and 50% above polycrystals', and one in ten was off by a factor of 2. None of those was a metal or a magnet, or held hydrogen. Our first tests had four-phonon rates from the quartic constants alone. With this record's method, on r²SCAN's or r²SCAN+rVV10's forces from the DFT code, 68 crystals' conductivities near 300 K lay a median of 12% above their measured values, and missed them by a factor of 1.3 on average. Most of those have no molecular ion."}, "notes": ["The conductivity is a mean over directions, for the perfect lattice as it is at 0 K, whether or not that survives to this temperature.", "The force constants were fitted to the forces in 24 randomly displaced supercells, with Born charges found by perturbation theory with PBEsol+U, on the crystal as relaxed in that, with a U of 7 eV on Cu.", "The forces are those of the antiferromagnetic state that was calculated, at 0 K. Heat that the spins carry is left out, and so is their scattering of phonons. That scattering would lower the lattice's part, above all where the spins are disordered. In our test at 300 K, MnF₂, MnO and MnTe, and NiO and Fe₂O₃ with a U, came out at 0.7 to 1.4 times their measured conductivities, but Cr₂O₃ at 3.4 times.", "The strongest bonds set the cubic forces' share, which says little of a loosely held atom.", "The carriers' medians are weighted by the heat that each mode carries, and that of the free path needn't be the product of the other two. These medians follow whichever modes still carry the heat, so more scattering can raise them.", "Branches are counted from the lowest at each wavevector.", "The phonons' mesh has 135 wavevectors, and a listed mode's share of the heat is that of all its equivalent wavevectors together. The modes nearest Γ also stand for the longer waves that the mesh misses, so their shares, and those of the lowest frequencies, depend on the mesh.", "Tunnelling between branches is in the conductivity, and is left out of the shares of the heat and of the medians.", "Hydrogen's zero-point motion is large, and its effect on the force constants is left out. In our test, r²SCAN gave LiH 1.5 times its measured conductivity, and NaH 3 times a pressed pellet's.", "An element's sites are numbered in the order in which the structure lists them.", "The heat capacity and the diffusivity too are the vibrations' alone.", "Wavevectors q are in the reciprocal axes of the conventional cell. After ≡ comes the shortest equivalent one.", "The remaining notes are on the crystal's structure and ground state.", "r²SCAN can choose the wrong magnetic order, or give one to a crystal that really has none."], "caution": "The crystal's structure or ground state is in some doubt; see the notes after the results.", "structure": {"cell": {"a": 16.051, "c": 6.656}, "sites": [["Cu", "18f", 0.0111, 0.2625, 0.1769], ["H", "18f", 0.0239, 0.8574, 0.2943], ["P", "18f", 0.0655, 0.4997, 0.2494], ["O", "18f", 0.0091, 0.6057, 0.7205], ["O", "18f", 0.025, 0.5658, 0.3095], ["O", "18f", 0.0464, 0.1788, 0.7263], ["O", "18f", 0.085, 0.234, 0.3632]], "relaxed_in": "r²SCAN", "starting_structure": "a measured one from the Crystallography Open Database"}, "values": {"conductivity_W_per_m_K": 3.2, "conductivity_by_axis_W_per_m_K": {"a": 2.9, "b": 2.9, "c": 3.6}, "isotopically_pure_conductivity_W_per_m_K": 3.2, "conductivity_in_100_nm_grains_W_per_m_K": 2.2, "conductivity_by_axis_within_one_100_nm_grain_W_per_m_K": {"a": 2.0, "b": 2.0, "c": 2.5}, "frequency_below_which_heat_is_carried_in_100_nm_grains_cm-1": {"50%": 57, "90%": 162}, "percent_of_heat_by_the_lowest_three_branches_in_100_nm_grains": 75, "lattice_thermal_diffusivity_mm2_per_s": 1.5, "isochoric_heat_capacity_MJ_per_m3_K": 2.12, "heat_carriers": {"median_free_path_nm": 39, "median_speed_km_per_s": 2.9, "median_lifetime_ps": 12, "percent_of_heat_capacity_that_carries_half_the_heat": 0.58}, "frequency_below_which_heat_is_carried_cm-1": {"50%": 43, "90%": 113}, "percent_of_heat_by_frequency_cm-1": {"0 to 40": 37, "40 to 60": 34, "60 to 80": 12, "80 to 100": 5, "100 to 120": 3, "120 to 140": 2, "140 to 160": 1, "160 to 180": 1, "180 to 200": 1, "over 200": 5}, "percent_of_heat_by_branch": {"1": 29, "2": 34, "3": 20, "4": 1, "5": 3, "6": 1, "7 to 126": 12}, "modes_that_carry_the_most_heat": [{"branch": 1, "at": "q = (1/3, 0, 0)", "equivalent_wavevectors": 6, "frequency_cm-1": 23, "speed_km_per_s": 2.9, "lifetime_ps": 49, "percent_of_heat": 8.7}, {"branch": 2, "at": "q = (1/3, 0, 0)", "equivalent_wavevectors": 6, "frequency_cm-1": 28, "speed_km_per_s": 3.6, "lifetime_ps": 32, "percent_of_heat": 8.3}, {"branch": 3, "at": "q = (1/3, 0, 0)", "equivalent_wavevectors": 6, "frequency_cm-1": 41, "speed_km_per_s": 4.3, "lifetime_ps": 14, "percent_of_heat": 5.4}, {"branch": 2, "at": "q = (0, 0, 1/5)", "equivalent_wavevectors": 2, "frequency_cm-1": 31, "speed_km_per_s": 3.0, "lifetime_ps": 48, "percent_of_heat": 4.2}, {"branch": 1, "at": "q = (0, 0, 1/5)", "equivalent_wavevectors": 2, "frequency_cm-1": 31, "speed_km_per_s": 3.0, "lifetime_ps": 48, "percent_of_heat": 4.2}, {"branch": 2, "at": "q = (0, 1/3, 1/5)", "equivalent_wavevectors": 6, "frequency_cm-1": 42, "speed_km_per_s": 3.1, "lifetime_ps": 19, "percent_of_heat": 4.0}, {"branch": 3, "at": "q = (0, 1/3, 1/5)", "equivalent_wavevectors": 6, "frequency_cm-1": 58, "speed_km_per_s": 4.1, "lifetime_ps": 9.4, "percent_of_heat": 3.4}, {"branch": 2, "at": "q = (1/3, 0, 1/5)", "equivalent_wavevectors": 6, "frequency_cm-1": 37, "speed_km_per_s": 2.9, "lifetime_ps": 18, "percent_of_heat": 3.3}], "heat_capacity_weighted_anharmonic_linewidth_percent_of_frequency": 1.7, "cubic_forces_at_classical_thermal_displacements_percent_of_harmonic": 15, "four_phonon_percent_of_heat_carrying_phonons_scattering": 3, "tunnelling_percent_of_conductivity": 10}, "ground_state": {"method": "r²SCAN", "program": "dft", "energy_above_hull_meV_per_atom": 0, "magnetic_order": "antiferromagnetic"}, "notes_on_the_results": {"notes": ["The isotopes' scattering is by Tamura's formula, with each atom's density of modes from our own sum over 7,936 wavevectors, in place of phono3py's widths.", "The four-phonon rates are our own sum of the golden rule. Beside the quartic constants, their amplitude has the cubic ones in second order, which cancel much of the quartic term where stiff bonds swing.", "Resonances, which the three-phonon rates already count, are subtracted from the four-phonon ones, and a rate that then falls below zero is set to zero.", "The conductivity along a and b may not be converged, since the mesh of phonons has no more wavevectors along a and b than the coarser one that checks it.", "The conductivity would be 3% higher without four-phonon scattering, and 1% higher in the relaxation-time approximation.", "Our own correction for the longest sound waves, which phono3py's mesh samples poorly, gives 19% of the conductivity.", "The grains' walls are taken to scatter every phonon. The conductivity in grains includes 0.32 W/(m K) of tunnelling, which was calculated again with the walls' scattering added to the modes' widths. The values by axis within one grain include tunnelling.", "Tunnelling isn't calculated again for the mean values without four-phonon scattering and with one isotope of each element, but is held at 0.33 W/(m K).", "By the fitted force constants, the lowest optical mode at Γ is 80 cm⁻¹, moving the atoms mostly perpendicular to c, with 55% of its kinetic energy on O (18% on O2 and 16% on O4), 24% on P and 21% on Cu; and the lowest mode of the waves that double the cell, at q = (0, 1/2, 1) ≡ (1/2, 1/2, 0), is 37 cm⁻¹, moving the atoms mostly perpendicular to c, with 42% of its kinetic energy on O (11% on O2 and 10% on O4), 38% on Cu and 19% on P. Under 40 cm⁻¹ the fit can be off by tens of cm⁻¹, and can hide a weak instability. A mode can be low because its atoms are heavy, so these shares needn't show which atom is held most loosely.", "A separate calculation of its harmonic spectrum, by frozen waves, found no imaginary mode at its own wavevectors.", "The remaining notes are on the crystal's structure and ground state.", "Without a U, the gap in r²SCAN of a compound with moments on an open d shell can be several times too narrow."]}, "run_times": {"this_property": ["Drawing of randomly displaced supercells: 13 s on 4 vCPUs (Intel Xeon).", "r²SCAN single point, 26 runs (spin-polarised): from 63 s (252 atoms, 2 k-points) to 6.8 min (252 atoms, 12 k-points) on 16 vCPUs (Intel Xeon), summing to 90 min.", "r²SCAN single point, 2 runs (420 atoms, 2×2×2 k-mesh, spin-polarised): 6.7 to 6.9 min each on 32 vCPUs (Intel Xeon).", "PBEsol+U single point, 3 runs (84 atoms, spin-polarised): from 20 s (54 k-points) to 33 s (3×3×3 k-mesh) on 16 vCPUs, summing to 82 s.", "PBEsol+U search for the lowest filling of the orbitals (84 atoms, 4 k-points, spin-polarised, light settings): 1.9 min on 4 vCPUs (Intel Xeon).", "PBEsol+U relaxation (84 atoms, 3×3×3 k-mesh, spin-polarised, 8 steps): 71 s on 16 vCPUs (Intel Xeon).", "PBEsol+U single point with band energies, 2 runs (84 atoms, 54 k-points, spin-polarised): 37 s (bands at 15 k-points) and 94 s (bands at 23 k-points) on 16 vCPUs.", "PBEsol+U DFPT permittivity and Born charges with their ground state (84 atoms, 3×3×3 k-mesh, further k-points of its own for the field's response, spin-polarised): 2.6 min on 16 vCPUs (Intel Xeon).", "phono3py and our own script, phonon Boltzmann transport with three-phonon scattering and randomly sampled four-phonon processes, after a fit of force constants to given forces (42 atoms, 135 three-phonon q-points): 32 min on 16 vCPUs (AMD EPYC).", "Together these used 42 vCPU-hours."]}}